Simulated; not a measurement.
{"formula": "YAgGe", "space_group": "F-43m", "property": "relaxed structure and formation energy", "method": {"name": "r²SCAN", "program": "dft", "known_error": "On alloys and other crystals with few anions or none in our tests, it missed measured formation enthalpies by 0.05 eV per atom and volumes by 1.5% on average. Its competing phases and elements may have used any of our builds. Put on one zero, their energies agreed within 0.13 meV per atom in nine of ten, but about one magnetic run in fifty ended in another state."}, "notes": ["A learned potential took the relaxation's first steps, and DFT finished it. No distortion of lower symmetry was looked for, except any that an order of spins or orbitals brings, so the crystal may be unstable against one.", "The hull is built from a list of measured and predicted phases of these elements, in the same method. Most of those were relaxed by a learned potential and then loosely by DFT, which in a few left the potential's cell as it was.", "In our tests the cohesive energies of 22 transition metals missed by 0.4 eV per atom on average, and a compound carries its elements' errors in proportion.", "The formation energy is relative to hcp Y (ferromagnetic in r²SCAN, unlike the real metal; the moments lower that metal by about 40 meV per Y atom), fcc Ag and diamond Ge."], "caution": "Some of these results are doubtful; see the notes after them.", "structure": {"cell": {"a": 6.483}, "sites": [["Y", "4a", 0, 0, 0], ["Ag", "4c", 0.25, 0.25, 0.25], ["Ge", "4b", 0.5, 0.5, 0.5]], "relaxed_in": "r²SCAN", "before_relaxation": {"source": "a guess, made by putting other elements into a known structure and scaling its cell", "space_group": "F-43m", "cell": {"a": 6.528}, "sites": [["Y", "4a", 0, 0, 0], ["Ag", "4c", 0.25, 0.25, 0.25], ["Ge", "4b", 0.5, 0.5, 0.5]]}}, "values": {"formation_energy_eV_per_atom": -0.511, "energy_above_hull_meV_per_atom": 209, "cohesive_energy_eV_per_atom": 4.13, "band_gap_eV": 0.0, "states_at_fermi_level_per_eV_per_atom": 0.08, "unenhanced_sommerfeld_coefficient_mJ_per_K2_per_mol_of_atoms": 0.19, "density_g_per_cm3": 6.57, "volume_Å3_per_atom": 22.71, "magnetic_order": "none", "dimensions_of_bonding": 3, "is_polar": false, "nearest_neighbours_Å": {"Ag–Ge": 2.81, "Y–Ag": 2.81}, "neighbours": {"Y": "4 Ag at 2.81 Å and 6 Ge at 3.24 Å", "Ag": "4 Y at 2.81 Å and 4 Ge at 2.81 Å", "Ge": "4 Ag at 2.81 Å and 6 Y at 3.24 Å"}, "lowest_mixture_of_other_formulas": [{"formula": "YGe", "space_group": "Cmcm", "share_of_atoms": 0.667, "formation_energy_eV_per_atom": -0.977, "structure_is_from": "the Materials Project"}, {"formula": "Ag", "share_of_atoms": 0.333}], "energy_above_that_mixture_meV_per_atom": 140}, "notes_on_the_results": {"notes": ["The states at the Fermi level are averaged over about 0.1 eV. Its bands overlap so little that this average may be what gives it most of them, so they and the Sommerfeld coefficient are only rough.", "The crystal lies 209 meV per atom above another structure of this formula, one from the Materials Project in space group P-62m. That structure has a formation energy of −0.720 eV per atom and 20.7 Å³ per atom, and is listed with 9 atoms in its primitive cell. On its own mesh of k-points, that structure's gap is zero in r²SCAN.", "No lower state came from starting with parallel spins.", "It has no gap, as the valence and conduction bands overlap, by at least 0.15 eV.", "Its bands, in r²SCAN, touch or overlap only slightly, and that functional can close a real gap."]}, "run_times": {"relaxation_and_ground_state": ["The learned potential PET-MAD, first guess at the structure, which DFT may not use (3 atoms): 12 s on 4 vCPUs (AMD EPYC).", "r²SCAN single point, 4 runs (3 atoms): from 3 s (8×8×8 k-mesh, light settings) to 7 s (8×8×8 k-mesh, spin-polarised, light settings) on 4 vCPUs, summing to 22 s.", "r²SCAN relaxation, 2 runs (3 atoms): 5 s (8×8×8 k-mesh, 4 steps) and 14 s (15×15×15 k-mesh, 3 steps) on 4 vCPUs.", "r²SCAN single point with band energies, 3 runs (3 atoms, 9×9×9 k-mesh): from 5 s (bands at 5 k-points) to 8 s (bands at 333 k-points) on 4 vCPUs, summing to 20 s.", "Together these used 4.9 vCPU-minutes."]}}